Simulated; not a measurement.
{"formula": "MnNiRhSn", "space_group": "F-43m", "property": "Bader charges", "method": {"name": "r²SCAN, with Bader's analysis of the density", "program": "our DFT code", "known_error": "In our tests on over 100 crystals, our DFT code's and VASP's mean charges of an element differed by 0.01 e in the median, and by about 0.3 e at most, in perchlorates, where our DFT code's match a calculation with all the electrons."}, "notes": ["A Bader charge is not an oxidation state: in a salt it's usually smaller, and in an alloy it also counts how the atoms share the space.", "Our own script averages the atoms' charges, and gives any maximum of the density on a bond between two like atoms of a non-metal or metalloid to those atoms.", "Electrons between the atoms, as in an electride, count as an atom's unless the density has a maximum there.", "The values leave out spin–orbit coupling.", "The remaining notes are on the crystal's structure and ground state.", "r²SCAN can give a metal moments that are too large, or that the real one lacks, and can choose the wrong order."], "structure": {"cell": {"a": 6.165}, "sites": [["Mn", "4a", 0, 0, 0], ["Ni", "4c", 0.25, 0.25, 0.25], ["Rh", "4d", 0.75, 0.75, 0.75], ["Sn", "4b", 0.5, 0.5, 0.5]], "relaxed_in": "r²SCAN", "starting_structure": "a calculated one from the Materials Project"}, "values": {"mean_charges_e": {"Mn": 0.77, "Ni": -0.28, "Rh": -0.95, "Sn": 0.45}, "mean_basin_volumes_Å3": {"Mn": 11.1, "Ni": 13.2, "Rh": 18.0, "Sn": 16.3}}, "ground_state": {"method": "r²SCAN", "program": "our DFT code", "energy_above_hull_meV_per_atom": 52, "magnetic_order": "ferromagnetic"}, "run_times": {"this_property": ["Our DFT code, r²SCAN single point with Bader charges (4 atoms, 15×15×15 k-mesh, spin-polarised): 57 s on 4 vCPUs (AMD EPYC)."]}}